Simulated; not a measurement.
{"formula": "YAuSnS3", "space_group": "Cmcm", "property": "relaxed structure and formation energy", "method": {"name": "r²SCAN", "program": "dft", "known_error": "On compounds other than oxides and halides in our tests, it missed measured formation enthalpies by 0.06 eV per atom and volumes by 1.6% on average. Its competing phases and elements may have used any of our builds. Put on one zero, their energies agreed within 0.13 meV per atom in nine of ten, but about one magnetic run in fifty ended in another state."}, "notes": ["A learned potential took the relaxation's first steps, and DFT finished it. No distortion of lower symmetry was looked for, except any that an order of spins or orbitals brings, so the crystal may be unstable against one.", "The values with spin–orbit coupling rest on a further run, with no atom moved. All the others leave it out.", "The hull is built from a list of measured and predicted phases of these elements, in the same method. Most of those were relaxed by a learned potential and then loosely by DFT, which in a few left the potential's cell as it was.", "In our tests the cohesive energies of 22 transition metals missed by 0.4 eV per atom on average, and a compound carries its elements' errors in proportion.", "A label such as S1 counts that element's sites, in the structure's order.", "Our list of phases has no other structure of this formula, so none was compared."], "structure": {"cell": {"a": 4.049, "b": 14.152, "c": 10.207}, "sites": [["Y", "4a", 0, 0, 0], ["Au", "4c", 0, 0.3472, 0.25], ["Sn", "4c", 0, 0.6923, 0.25], ["S", "4c", 0, 0.066, 0.25], ["S", "8f", 0, 0.369, 0.0235]], "relaxed_in": "r²SCAN", "before_relaxation": {"source": "a calculated one from the Open Quantum Materials Database", "space_group": "Cmcm", "cell": {"a": 4.063, "b": 14.272, "c": 10.275}, "sites": [["Y", "4a", 0, 0, 0], ["Au", "4c", 0, 0.348, 0.25], ["Sn", "4c", 0, 0.6912, 0.25], ["S", "4c", 0, 0.0641, 0.25], ["S", "8f", 0, 0.3697, 0.0232]]}}, "values": {"formation_energy_eV_per_atom": -1.162, "energy_above_hull_meV_per_atom": 46, "cohesive_energy_eV_per_atom": 4.44, "band_gap_eV": 1.06, "gap_is_direct": false, "least_direct_gap_eV": 1.17, "density_g_per_cm3": 5.69, "volume_Å3_per_atom": 24.37, "magnetic_order": "none", "formation_energy_with_spin_orbit_eV_per_atom": -1.155, "band_gap_with_spin_orbit_eV": 1.02, "least_direct_gap_with_spin_orbit_eV": 1.13, "dimensions_of_bonding": 3, "is_polar": false, "nearest_neighbours_Å": {"Au–S": 2.33, "Sn–S": 2.7, "Y–S": 2.72}, "neighbours": {"Y": "6 S (2 at 2.72 and 4 at 2.76 Å) [YS₆ octahedron, angles 81 to 99°]", "Au": "2 S at 2.33 Å (165° apart) and 2 Sn at 2.98 Å", "Sn": "4 S (2 at 2.70 and 2 at 2.92 Å) and 2 Au at 2.98 Å [SnS₄, all to one side, with angles of 79, 97 and 145°]", "S1": "2 Sn at 2.70 Å and 2 Y at 2.72 Å", "S2": "1 Au at 2.33 Å, 2 Y at 2.76 Å and 1 Sn at 2.92 Å"}, "shortest_distances_of_other_pairs_Å": {"Y–Au": 3.91}, "lowest_mixture_of_other_formulas": [{"formula": "Sn2S3", "space_group": "Pnma", "share_of_atoms": 0.417, "formation_energy_eV_per_atom": -0.491, "structure_is_from": "the Materials Project"}, {"formula": "Y2S3", "space_group": "Ia-3", "share_of_atoms": 0.417, "formation_energy_eV_per_atom": -2.408, "structure_is_by_analogy": true}, {"formula": "Au", "share_of_atoms": 0.167}], "energy_above_that_mixture_meV_per_atom": 46}, "notes_on_the_results": {"notes": ["Through its 6 S, Y shares edges with 2 Y and 4 Sn, and corners with 2 Y (Y–S–Y 140°). Through its 4 S, Sn shares edges with 4 Y, and corners with 2 Sn (Sn–S–Sn 97°). That count leaves out Au.", "The formation energy is relative to hcp Y (ferromagnetic in r²SCAN, unlike the real metal; the moments lower that metal by about 40 meV per Y atom), fcc Au, grey Sn and orthorhombic S₈.", "The Y₂S₃ in the mixture lies 9 meV per atom below a measured form, which is in space group P2_1/m (COD 4030479).", "No moments survive from a start with parallel spins.", "The band gap is indirect, from Γ to a point near k = (0, 0.83, 0). The least direct gap lies at Γ. Here k is in the reciprocal axes of the conventional cell.", "At its size, the gap in r²SCAN is typically 20 to 40% too narrow, by our tests, and can be under half the real one."]}, "run_times": {"relaxation_and_ground_state": ["The learned potential PET-MAD, first guess at the structure, which DFT may not use (12 atoms): 15 s on 4 vCPUs (AMD EPYC).", "r²SCAN single point, 3 runs (12 atoms): from 8 s (24 k-points) to 17 s (144 k-points) on 4 vCPUs (AMD EPYC), summing to 41 s.", "r²SCAN relaxation (12 atoms, 48 k-points, 6 steps): 21 s on 4 vCPUs (AMD EPYC).", "r²SCAN single point with band energies, 3 runs (12 atoms, 48 k-points): from 14 s (bands at 28 k-points) to 25 s (bands at 52 k-points) on 4 vCPUs (AMD EPYC), summing to 54 s.", "r²SCAN+SOC single point with band energies (12 atoms, 24 k-points, bands at 11 k-points): 11 s on 16 vCPUs (AMD EPYC).", "Together these used 12 vCPU-minutes."]}}